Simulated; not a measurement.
{"formula": "Ca2Rh3PdGa4", "space_group": "P-4m2", "property": "Bader charges", "method": {"name": "r²SCAN, with Bader's analysis of the density", "program": "our DFT code", "known_error": "In our tests on over 100 crystals, our DFT code's and VASP's mean charges of an element differed by 0.01 e in the median, and by about 0.3 e at most, in perchlorates, where our DFT code's match a calculation with all the electrons."}, "notes": ["Sites are numbered by element in the order of the structure's list, and are given only where an element's atoms differ by 0.05 e or more.", "A Bader charge is not an oxidation state: in a salt it's usually smaller, and in an alloy it also counts how the atoms share the space.", "Our own script averages the atoms' charges, and gives any maximum of the density on a bond between two like atoms of a non-metal or metalloid to those atoms.", "Electrons between the atoms, as in an electride, count as an atom's unless the density has a maximum there."], "structure": {"cell": {"a": 4.23, "c": 10.132}, "sites": [["Ca", "2g", 0, 0.5, 0.2476], ["Rh", "1a", 0, 0, 0], ["Rh", "2g", 0, 0.5, 0.6285], ["Pd", "1b", 0.5, 0.5, 0], ["Ga", "1c", 0.5, 0.5, 0.5], ["Ga", "1d", 0, 0, 0.5], ["Ga", "2g", 0, 0.5, 0.8705]], "relaxed_in": "r²SCAN", "starting_structure": "a calculated one from the Alexandria database"}, "values": {"mean_charges_e": {"Ca": 1.44, "Rh": -1.06, "Pd": -0.72, "Ga": 0.25}, "charges_of_unlike_sites_e": {"Rh1": -0.8, "Rh2": -1.19, "Ga1": 0.29, "Ga2": 0.31, "Ga3": 0.21}, "mean_basin_volumes_Å3": {"Ca": 13.6, "Rh": 23.3, "Pd": 20.8, "Ga": 15.8}}, "ground_state": {"method": "r²SCAN", "program": "our DFT code", "energy_above_hull_meV_per_atom": 7, "magnetic_order": "none"}, "run_times": {"this_property": ["Our DFT code, r²SCAN single point with Bader charges (10 atoms, 486 k-points): 46 s on 4 vCPUs (AMD EPYC)."]}}